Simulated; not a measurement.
{"formula": "MgTe", "space_group": "P6_3mc", "property": "an insulator's quasiparticle gap, with spin–orbit coupling", "method": {"name": "G₀W₀ with spin–orbit coupling, starting from the crystal as relaxed in r²SCAN+rVV10", "program": "dft", "run_in": "G₀W₀ with spin–orbit coupling", "as_run": ["G₀W₀ from r²SCAN, by the DFT code, on the structure that r²SCAN+rVV10 relaxed in the DFT code, with the screening's full dependence on frequency and without phonons. Each band edge is then moved as spin–orbit coupling moves it in r²SCAN."], "by_quantity": ["band gap, least direct gap: G₀W₀ from r²SCAN, plus r²SCAN's shift by spin–orbit coupling"], "in_general": "One step of many-body perturbation theory corrects the band edges, usually r²SCAN's. With elements beyond Ni, each then moves as spin–orbit coupling moves it in r²SCAN. Excitons and phonons are left out. On 23 heavy-atom crystals it missed measured gaps by 0.2 eV on average and 0.9 at worst, mostly too wide. Beyond those, CsF's was 0.8 too narrow. Copper's filled d levels make gaps about 1 eV too narrow, probably partly because our basis is incomplete. The DFT code calculates the quasiparticle levels, and r²SCAN's with and without the coupling. Our own scripts extrapolate the first in plane waves and k-points, interpolate them onto the crystal's denser bands, and add the coupling's effect.", "caveats": ["No parameter was fitted to measurement, but r²SCAN is G₀W₀'s usual start here because it came nearest to measured gaps in tests, which may have included this crystal."]}, "notes": ["G₀W₀ from r²SCAN, by the DFT code, on the structure that r²SCAN+rVV10 relaxed in the DFT code, with the screening's full dependence on frequency and without phonons. Each band edge is then moved as spin–orbit coupling moves it in r²SCAN."], "structure": {"cell": {"a": 4.559, "c": 7.426}, "sites": [["Mg", "2b", "1/3", "2/3", 0], ["Te", "2b", "1/3", "2/3", 0.3762]], "relaxed_in": "r²SCAN+rVV10", "starting_structure": "a measured one from the Crystallography Open Database"}, "values": {"band_gap_by_G₀W₀_plus_r²SCAN's_shift_by_spin–orbit_coupling_in_eV": 3.88, "least_direct_gap_by_G₀W₀_plus_r²SCAN's_shift_by_spin–orbit_coupling_in_eV": 3.88, "excess_of_the_least_direct_gap_over_the_band_gap_by_G₀W₀_plus_r²SCAN's_shift_by_spin–orbit_coupling_in_eV": 0}, "notes_on_the_results": {"notes": ["Band gap in G₀W₀, with spin–orbit coupling: 3.88 eV, direct, at Γ. Without the coupling the band gap is 4.14 eV. The steps and the error that follow are of that gap.", "In r²SCAN without rVV10, G₀W₀'s two edge states lie 3.22 eV apart. With bare exact exchange in place of r²SCAN's exchange and correlation they would lie 8.7 eV apart, so screening takes back 4.5 eV. The quasiparticles' weights Z are 0.79 at the top and 0.81 at the bottom.", "Convergence: 64 k-points, with the screening and the empty bands cut off at 100 eV, give an unconverged 4.04 eV. Extrapolating the mesh, from 32 and 64 points, changes that by −0.03 eV. Extrapolating the basis, by runs with harder PAW files and cutoffs of up to 260 eV on a coarser mesh, and by a remainder that is fitted to higher cutoffs in small cells, changes it by +0.13 eV. The numerical error is about ±0.06 eV, mostly from the basis."], "on_the_method": {"caveats": ["The numerical error is about ±0.06 eV, mostly from the basis."], "uncertainty_of_the_calculation": {"band gap": "0.06 eV"}}}, "run_times": {"this_calculation": ["G₀W₀@r²SCAN quasiparticle energies with their ground state, 6 runs (4 atoms): from 13 s (2×2×2 k-mesh, 353 bands, 105 eV screening cutoff) to 3.5 min (2×2×2 k-mesh, 1,299 bands, 260 eV screening cutoff) on 4 vCPUs, summing to 8.2 min.", "r²SCAN+rVV10 single point with band energies, 2 runs (4 atoms, 75 k-points): 4 s (bands at 8 k-points) and 4 s (bands at 1 k-point) on 4 vCPUs (AMD EPYC).", "r²SCAN single point, 2 runs (4 atoms): 2 s (75 k-points) and 3 s (320 k-points) on 4 vCPUs (AMD EPYC).", "r²SCAN single point with band energies, 3 runs (4 atoms, 75 k-points): from 2 s (bands at 3 k-points) to 5 s (bands at 60 k-points) on 4 vCPUs (AMD EPYC), summing to 9 s.", "r²SCAN+SOC single point with band energies (4 atoms, 75 k-points, with a search for the band edges over many further k-points): 16 s on 16 vCPUs (AMD EPYC).", "Together these used 38 vCPU-minutes."]}}